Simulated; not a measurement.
{"formula": "Pd2AuF8", "space_group": "C2/m", "property": "infrared spectrum", "method": {"name": "r²SCAN, from the harmonic vibrations at Γ and the Born charges, with those charges from Berry phases, and with the electronic permittivity in HSE06", "program": "dft", "known_error": "In our tests of r²SCAN on 200 measured infrared and Raman lines of 41 crystals, half of the frequencies were within 1.6% and nine in ten within 7%, soft ones worst, but no intensity was compared with a measurement; none of those tests was on a magnet."}, "notes": ["In our tests HSE06's electronic permittivity was 5% below the measured one in MnO, and 7 to 25% below PBEsol+U's in four oxides.", "By symmetry, the optical modes are 9Ag + 6Bg, seen in Raman spectra alone; and 6Au + 9Bu, seen in infrared spectra alone.", "Only a few kinds of bond are examined in naming a mode's motion, so it may also stretch others.", "The magnetic order has less symmetry than the atoms, and the modes are averaged over its domains, so any splitting that it causes is left out.", "The lines are at their harmonic, transverse frequencies. Stability away from Γ wasn't calculated. Intensities are areas, averaged over directions and for a mole of the formula as it's written. A relative one has the largest as 100, and is null where symmetry forbids the line. Brackets give the direction of the field that is absorbed. Only the main shares of the kinetic energy are given.", "The values leave out spin–orbit coupling.", "The remaining notes are on the crystal's structure and ground state.", "r²SCAN can choose the wrong magnetic order, or give one to a crystal that really has none."], "caution": "The crystal's structure or ground state is in some doubt; see the notes after the results.", "structure": {"cell": {"a": 10.446, "b": 6.773, "c": 4.449, "beta": 91.24}, "sites": [["Pd", "4i", 0.3914, 0, 0.7518], ["Au", "2a", 0, 0, 0], ["F", "4i", 0.2101, 0, 0.7598], ["F", "4i", 0.4136, 0, 0.2528], ["F", "8j", 0.1055, 0.2085, 0.252]], "relaxed_in": "r²SCAN", "starting_structure": "a calculated one from the Alexandria database"}, "values": {"infrared_active_lines": 15, "strongest_line_cm-1": 516, "its_intensity_km_per_mol": 1518, "total_intensity_km_per_mol": 3109, "highest_polar_longitudinal_frequency_cm-1": 603, "lines": [{"frequency_cm-1": 46, "symmetry": "Bg", "relative_intensity": null, "raman_active": true, "kinetic_energy": "F 92%"}, {"frequency_cm-1": 91, "symmetry": "Bu (⊥ b)", "relative_intensity": 0, "raman_active": false, "kinetic_energy": "Au 60%, Pd 30%"}, {"frequency_cm-1": 105, "symmetry": "Bg", "relative_intensity": null, "raman_active": true, "kinetic_energy": "Pd 52%, F 48%"}, {"frequency_cm-1": 117, "symmetry": "Ag", "relative_intensity": null, "raman_active": true, "kinetic_energy": "F 55%, Pd 45%"}, {"frequency_cm-1": 119, "symmetry": "Au (∥ b)", "relative_intensity": 0, "raman_active": false, "kinetic_energy": "F 59%, Au 31%"}, {"frequency_cm-1": 125, "symmetry": "Ag", "relative_intensity": null, "raman_active": true, "kinetic_energy": "F 53%, Pd 47%"}, {"frequency_cm-1": 127, "symmetry": "Bu (⊥ b)", "relative_intensity": 0, "raman_active": false, "kinetic_energy": "Au 51%, Pd 30%, F 19%"}, {"frequency_cm-1": 146, "symmetry": "Au (∥ b)", "relative_intensity": 1, "raman_active": false, "kinetic_energy": "F 79%, Au 17%"}, {"frequency_cm-1": 165, "symmetry": "Bu (⊥ b)", "relative_intensity": 1, "raman_active": false, "kinetic_energy": "F 89%"}, {"frequency_cm-1": 168, "symmetry": "Ag", "relative_intensity": null, "raman_active": true, "kinetic_energy": "F 70%, Pd 30%"}, {"frequency_cm-1": 173, "symmetry": "Bg", "relative_intensity": null, "raman_active": true, "kinetic_energy": "F 100%"}, {"frequency_cm-1": 180, "symmetry": "Au (∥ b)", "relative_intensity": 0, "raman_active": false, "kinetic_energy": "F 97%"}, {"frequency_cm-1": 205, "symmetry": "Bu (⊥ b)", "relative_intensity": 3, "raman_active": false, "kinetic_energy": "F 91%"}, {"frequency_cm-1": 225, "symmetry": "Bg", "relative_intensity": null, "raman_active": true, "kinetic_energy": "F 99%"}, {"frequency_cm-1": 226, "symmetry": "Ag", "relative_intensity": null, "raman_active": true, "kinetic_energy": "F 64%, Pd 36%"}, {"frequency_cm-1": 251, "symmetry": "Au (∥ b)", "relative_intensity": 0, "raman_active": false, "kinetic_energy": "F 89%"}, {"frequency_cm-1": 268, "symmetry": "Bg", "relative_intensity": null, "raman_active": true, "kinetic_energy": "F 92%"}, {"frequency_cm-1": 296, "symmetry": "Ag", "relative_intensity": null, "raman_active": true, "kinetic_energy": "F 91%"}, {"frequency_cm-1": 330, "symmetry": "Bu (⊥ b)", "relative_intensity": 50, "raman_active": false, "kinetic_energy": "F 81%, Pd 19%", "motion": "stretches Pd–F"}, {"frequency_cm-1": 335, "symmetry": "Ag", "relative_intensity": null, "raman_active": true, "kinetic_energy": "F 96%", "motion": "stretches Pd–F"}, {"frequency_cm-1": 338, "symmetry": "Au (∥ b)", "relative_intensity": 0, "raman_active": false, "kinetic_energy": "F 70%, Pd 17%"}, {"frequency_cm-1": 346, "symmetry": "Bu (⊥ b)", "relative_intensity": 0, "raman_active": false, "kinetic_energy": "F 84%"}, {"frequency_cm-1": 397, "symmetry": "Bu (⊥ b)", "relative_intensity": 15, "raman_active": false, "kinetic_energy": "F 92%", "motion": "stretches Pd–F"}, {"frequency_cm-1": 402, "symmetry": "Ag", "relative_intensity": null, "raman_active": true, "kinetic_energy": "F 95%", "motion": "stretches Pd–F"}, {"frequency_cm-1": 441, "symmetry": "Ag", "relative_intensity": null, "raman_active": true, "kinetic_energy": "F 99%", "motion": "stretches Pd–F"}, {"frequency_cm-1": 470, "symmetry": "Bg", "relative_intensity": null, "raman_active": true, "kinetic_energy": "F 70%, Pd 30%", "motion": "stretches Pd–F"}, {"frequency_cm-1": 479, "symmetry": "Bu (⊥ b)", "relative_intensity": 10, "raman_active": false, "kinetic_energy": "F 98%", "motion": "stretches Pd–F"}, {"frequency_cm-1": 516, "symmetry": "Au (∥ b)", "relative_intensity": 100, "raman_active": false, "kinetic_energy": "F 79%, Pd 21%", "motion": "stretches Pd–F"}, {"frequency_cm-1": 565, "symmetry": "Ag", "relative_intensity": null, "raman_active": true, "kinetic_energy": "F 78%, Pd 22%", "motion": "stretches Pd–F"}, {"frequency_cm-1": 576, "symmetry": "Bu (⊥ b)", "relative_intensity": 21, "raman_active": false, "kinetic_energy": "F 80%, Pd 20%", "motion": "stretches Pd–F"}]}, "ground_state": {"method": "r²SCAN", "program": "dft", "energy_above_hull_meV_per_atom": 98, "magnetic_order": "antiferromagnetic"}, "notes_on_the_results": {"notes": ["The Born charges, as means over directions and each element's atoms, are 3.04 for Pd, 2.27 for Au and −1.04 for F. A line's dipole needn't follow from the mean Born charges, since their principal values run from 0.90 to 3.90 for Au and from −2.55 to −0.22 for F.", "The remaining notes are on the crystal's structure and ground state.", "In its magnetic order, a distortion strains the crystal by up to 0.4% and shifts atoms by up to 0.02 Å, which is averaged out in the structure that is given.", "Without a U, the gap in r²SCAN of a compound with moments on an open d shell can be several times too narrow."]}, "run_times": {"this_property": ["r²SCAN finite-difference Γ-point phonons with their ground state (22 atoms, 120 k-points, spin-polarised): 23 min on 16 vCPUs (Intel Xeon).", "r²SCAN single point with Berry-phase polarisation, 34 runs (22 atoms, 150 k-points, spin-polarised): 29 s to 2.0 min each on 16 vCPUs, summing to 47 min.", "HSE06 single point (22 atoms, 36 k-points, spin-polarised): 65 s on 16 vCPUs (Intel Xeon).", "HSE06 DFPT permittivity and Born charges with their ground state (22 atoms, 36 k-points, further k-points of its own for the field's response, spin-polarised): 41 min on 32 vCPUs (Intel Xeon).", "Together these used 41 vCPU-hours."]}}